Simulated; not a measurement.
{"material": "YIr₂ on 3C-SiC(110)", "family": "contacts to silicon carbide", "design": {"semiconductor": "3C-SiC", "face": "(110)", "contact": "YIr2"}, "name": "YIr₂ on 3C-SiC(110)", "semiconductor": "3C-SiC", "semiconductor_face": "(110)", "contact": "YIr2", "contact_structure": "relaxed from COD 2310885", "contact_space_group": "Fd-3m", "spin": "none, so any magnetic order is left out", "terminating_element": null, "segregated_element": null, "method": "Periodic cells of alternating semiconductor and contact, each with two interfaces and its own orientation of the contact, which takes the strain. The learned potential PET-MAD chose each cell's endings and arrangement. Our DFT code then relaxed all but the semiconductor's middle in r²SCAN (PAW, 480 eV). A barrier joins r²SCAN's Fermi level to the bulk's HSE06 band edges through the electrostatic potential in that middle, with spin–orbit coupling in the valence edge. It and the interface energy are means of the cell's two interfaces. The interface energy is against the bulk semiconductor and the strained contact, whose strain energy is the learned potential's, at the chemical potentials given, which are in the middle of any range that is left free, and against the pure element for any added atoms. That with no reservoir has each cell at the potentials that favour it least, of those that the two crystals allow. A relaxation has settled once its forces are under 0.12 eV/Å and the next step promises under 0.03 eV, or once they are under 0.35 eV/Å and two steps have gained under 0.03 eV.", "check_against_measurements": {"summary": "This method failed its comparison with measurements on such contacts. Against 8 published barriers of cleanly laid or reacted contacts on bare 6H-SiC, it was 0.39 eV off (root mean square), and 0.18 eV too high on average. Seven more, on oxygen-covered 3C-SiC, were 0.71 eV too low. Over all 15, the difference between two contacts was 0.51 eV off, which is worse than the 0.41 eV of predicting none, and had the right sign in only 12 of 23 pairs that differ by 0.2 eV or more. Most compounds, and interface energies, are unchecked. The calculated gaps are 0.11 to 0.14 eV under the measured ones in Hara's thesis (Kyoto University). So these values are this method's, and aren't known to be a real contact's.", "properties": {}}, "notes": ["with one cell, the barrier is that of the arrangement found, and another search could give a different one", "every interface is clean and at 0 K; the search lets the outer 3 to 4 Å of each crystal mix, which for a reactive metal can take up most or all of the contact, as that may be only 11 Å thick", "the search is short and can miss the lowest arrangement, and the barriers have no image lowering or band bending", "the k-mesh is shifted to leave out the zone's centre, so states at a band's very edge aren't sampled; a negative barrier means that the Fermi level lies in the band, and its size is rough", "VASP supplied the band edges' small steps from the k-mesh to the true extrema, and the spin–orbit shift"], "electron_barrier_eV": 0.59, "hole_barrier_eV": 1.63, "hse06_band_gap_eV": 2.22, "interface_energy_J_per_m2": 1.86, "interface_energy_with_no_reservoir_J_per_m2": 2.07, "values_are": "means over the cells", "cells_without_a_result": 0, "barrier_standard_error_eV": 0.27, "barrier_standard_error_is": "from the 0.27 eV by which such a contact's cells usually scatter", "chemical_potentials_against_the_elements_eV": {"Si": -0.36, "C": -0.36, "Y": -1.33, "Ir": -0.66}, "cells": [{"contact_face": "(110)", "contact_strains_percent": [0.0, 0.0], "area_angstrom2": 40.2, "formula": "C38Ir20Si41Y10", "electron_barrier_eV": 0.59, "hole_barrier_eV": 1.63, "interface_energy_J_per_m2": 1.86, "rough_electron_barriers_at_the_semiconductors_upper_and_lower_faces_from_the_field_in_its_middle_eV": [0.38, 0.81], "k_mesh": [6, 4, 1], "largest_force_eV_per_angstrom": 0.103, "relaxation_settled": true, "thickest_mixed_layer_angstrom": 0.0, "contact_atoms": 30, "contact_atoms_over_3.6_angstrom_from_the_semiconductors": 18, "structure_from_the_learned_potential": {"lattice_angstrom": [[3.079, 4.354, 0.0], [-6.157, 4.354, 0.0], [-3.251, 0.919, 34.169]], "species": ["Ir", "Ir", "Ir", "Y", "Y", "Ir", "Ir", "Ir", "Si", "C", "Si", "Si", "Si", "C", "Si", "Si", "C", "C", "C", "Si", "C", "C", "Si", "Si", "Si", "C", "Si", "C", "Si", "C", "Si", "C", "Si", "C", "Si", "C", "Si", "C", "Si", "C", "Si", "C", "Si", "C", "Si", "C", "Si", "C", "Si", "C", "Si", "C", "Si", "C", "Si", "C", "Si", "C", "Si", "C", "Si", "C", "Si", "C", "Si", "C", "Si", "C", "Si", "C", "Si", "C", "Si", "C", "C", "Si", "C", "Si", "Si", "C", "Si", "C", "Si", "C", "Si", "Si", "C", "Y", "Y", "Ir", "Ir", "Ir", "Ir", "Ir", "Ir", "Y", "Y", "Ir", "Ir", "Ir", "Y", "Ir", "Y", "Ir", "Ir", "Ir", "Y", "Ir", "Y"], "cartesian_positions_angstrom": [[0.628, 1.413, -13.59], [-0.841, 5.876, -13.554], [-3.205, 5.83, -12.516], [1.472, 4.171, -12.486], [-1.67, 2.971, -12.155], [-4.736, 3.618, -11.921], [-1.212, 5.512, -10.778], [0.973, 1.677, -10.719], [-3.264, 4.497, -10.143], [-1.378, 1.096, -10.128], [-3.141, 8.32, -10.073], [0.271, 3.998, -9.927], [-1.496, 6.478, -8.553], [-3.093, 3.316, -8.558], [-1.538, 2.179, -8.535], [1.515, 2.166, -8.43], [-3.056, 7.549, -8.413], [-0.002, 3.246, -8.286], [-1.545, 1.099, -6.955], [-3.068, 4.348, -6.963], [-1.535, 5.448, -6.948], [-4.615, 5.408, -6.924], [-0.004, -0.006, -6.932], [-0.006, 4.381, -6.862], [-1.542, 6.536, -5.403], [-3.074, 3.266, -5.405], [-4.618, 6.525, -5.387], [-3.085, 7.62, -5.39], [-1.534, 2.179, -5.396], [0.004, 3.264, -5.359], [-3.079, 4.354, -3.848], [-1.539, 5.442, -3.848], [-6.157, 4.354, -3.848], [-4.618, 5.442, -3.848], [0.0, 4.354, -3.848], [-1.539, 1.088, -3.848], [-1.539, 6.531, -2.309], [-3.079, 3.265, -2.309], [-4.618, 6.531, -2.309], [-3.079, 7.619, -2.309], [-1.539, 2.177, -2.309], [0.0, 3.265, -2.309], [-3.079, 4.354, -0.77], [-1.539, 5.442, -0.77], [-6.157, 4.354, -0.77], [-4.618, 5.442, -0.77], [0.0, 4.354, -0.77], [-1.539, 1.088, -0.77], [-1.539, 6.531, 0.77], [-3.079, 3.265, 0.77], [-4.618, 6.531, 0.77], [-3.079, 7.619, 0.77], [-1.539, 2.177, 0.77], [0.0, 3.265, 0.77], [-3.079, 4.354, 2.309], [-1.539, 5.442, 2.309], [-6.157, 4.354, 2.309], [-4.618, 5.442, 2.309], [0.0, 4.354, 2.309], [-1.539, 1.088, 2.309], [-1.539, 6.531, 3.848], [-3.079, 3.265, 3.848], [-4.618, 6.531, 3.848], [-3.079, 7.619, 3.848], [-1.539, 2.177, 3.848], [0.0, 3.265, 3.848], [-3.079, 4.358, 5.384], [-1.542, 5.449, 5.407], [-6.159, 4.349, 5.389], [-4.619, 5.438, 5.403], [0.003, 4.356, 5.382], [-1.535, 1.086, 5.376], [-1.536, 2.198, 6.886], [-3.087, 3.251, 6.91], [0.016, 3.248, 6.92], [-4.614, 6.505, 6.954], [-3.087, 7.625, 6.944], [-1.549, 6.519, 6.99], [0.0, 4.394, 8.402], [-1.586, 1.172, 8.417], [-2.995, 4.321, 8.431], [-1.526, 5.427, 8.501], [2.995, 4.378, 8.484], [-4.57, 5.393, 8.585], [-4.187, 6.843, 9.904], [-2.124, 2.178, 9.993], [0.373, 3.505, 9.994], [-1.611, 4.991, 11.058], [-4.884, 4.032, 11.164], [-0.277, 2.328, 11.473], [1.268, 4.573, 11.504], [-3.877, 6.561, 12.273], [-2.682, 2.435, 12.512], [-3.354, 4.558, 13.906], [-1.824, 6.722, 13.907], [-0.285, 3.999, 13.933], [-0.195, 0.666, 14.042], [-2.585, 2.358, 15.209], [-4.14, 6.731, 15.204], [1.256, 4.552, 16.582], [-1.821, 5.085, 16.566], [-0.284, 2.372, 16.564], [-4.865, 3.979, 16.614], [-4.124, 6.692, 17.87], [-2.571, 2.375, 17.912], [-3.398, 4.538, 19.299], [-0.252, 0.723, 19.278], [-1.83, 6.722, 19.171], [-0.24, 3.977, 19.169]]}, "structure_relaxed_in_r2scan": {"lattice_angstrom": [[3.079, 4.354, 0.0], [-6.157, 4.354, 0.0], [-3.274, 0.933, 34.105]], "species": ["Ir", "Ir", "Ir", "Y", "Y", "Ir", "Ir", "Ir", "Si", "C", "Si", "Si", "Si", "C", "Si", "Si", "C", "C", "C", "Si", "C", "C", "Si", "Si", "Si", "C", "Si", "C", "Si", "C", "Si", "C", "Si", "C", "Si", "C", "Si", "C", "Si", "C", "Si", "C", "Si", "C", "Si", "C", "Si", "C", "Si", "C", "Si", "C", "Si", "C", "Si", "C", "Si", "C", "Si", "C", "Si", "C", "Si", "C", "Si", "C", "Si", "C", "Si", "C", "Si", "C", "Si", "C", "C", "Si", "C", "Si", "Si", "C", "Si", "C", "Si", "C", "Si", "Si", "C", "Y", "Y", "Ir", "Ir", "Ir", "Ir", "Ir", "Ir", "Y", "Y", "Ir", "Ir", "Ir", "Y", "Ir", "Y", "Ir", "Ir", "Ir", "Y", "Ir", "Y"], "cartesian_positions_angstrom": [[0.621, 1.439, -13.577], [-0.79, 5.882, -13.582], [-3.176, 5.846, -12.513], [1.491, 4.174, -12.453], [-1.654, 2.957, -12.125], [-4.708, 3.587, -11.918], [-1.239, 5.519, -10.779], [1.02, 1.661, -10.737], [-3.253, 4.489, -10.112], [-1.43, 1.107, -10.115], [-3.139, 8.382, -10.055], [0.268, 4.025, -9.918], [-1.501, 6.479, -8.543], [-3.095, 3.312, -8.546], [-1.541, 2.182, -8.525], [1.518, 2.162, -8.448], [-3.058, 7.556, -8.417], [-0.003, 3.24, -8.297], [-1.547, 1.097, -6.949], [-3.072, 4.349, -6.95], [-1.536, 5.448, -6.941], [-4.613, 5.413, -6.925], [0.001, -0.006, -6.928], [-0.008, 4.375, -6.865], [-1.543, 6.537, -5.401], [-3.074, 3.264, -5.4], [-4.618, 6.527, -5.39], [-3.085, 7.62, -5.385], [-1.535, 2.179, -5.395], [0.003, 3.263, -5.359], [-3.079, 4.354, -3.848], [-1.539, 5.442, -3.848], [-6.157, 4.354, -3.848], [-4.618, 5.442, -3.848], [0.0, 4.354, -3.848], [-1.539, 1.088, -3.848], [-1.539, 6.531, -2.309], [-3.079, 3.265, -2.309], [-4.618, 6.531, -2.309], [-3.079, 7.619, -2.309], [-1.539, 2.177, -2.309], [0.0, 3.265, -2.309], [-3.079, 4.354, -0.77], [-1.539, 5.442, -0.77], [-6.157, 4.354, -0.77], [-4.618, 5.442, -0.77], [0.0, 4.354, -0.77], [-1.539, 1.088, -0.77], [-1.539, 6.531, 0.77], [-3.079, 3.265, 0.77], [-4.618, 6.531, 0.77], [-3.079, 7.619, 0.77], [-1.539, 2.177, 0.77], [0.0, 3.265, 0.77], [-3.079, 4.354, 2.309], [-1.539, 5.442, 2.309], [-6.157, 4.354, 2.309], [-4.618, 5.442, 2.309], [0.0, 4.354, 2.309], [-1.539, 1.088, 2.309], [-1.539, 6.531, 3.848], [-3.079, 3.265, 3.848], [-4.618, 6.531, 3.848], [-3.079, 7.619, 3.848], [-1.539, 2.177, 3.848], [0.0, 3.265, 3.848], [-3.078, 4.361, 5.383], [-1.542, 5.452, 5.409], [-6.161, 4.35, 5.387], [-4.619, 5.439, 5.405], [0.003, 4.358, 5.382], [-1.536, 1.088, 5.376], [-1.541, 2.202, 6.885], [-3.083, 3.262, 6.906], [0.012, 3.25, 6.92], [-4.616, 6.508, 6.956], [-3.093, 7.634, 6.945], [-1.547, 6.533, 6.99], [-0.007, 4.398, 8.406], [-1.599, 1.182, 8.423], [-2.989, 4.326, 8.436], [-1.526, 5.452, 8.508], [2.989, 4.38, 8.49], [-4.568, 5.389, 8.595], [-4.243, 6.827, 9.922], [-2.098, 2.232, 9.974], [0.355, 3.489, 9.976], [-1.582, 4.95, 11.013], [-4.877, 4.005, 11.12], [-0.277, 2.271, 11.486], [1.264, 4.558, 11.492], [-3.844, 6.528, 12.262], [-2.744, 2.425, 12.443], [-3.335, 4.528, 13.915], [-1.804, 6.657, 13.922], [-0.269, 3.941, 13.912], [-0.184, 0.635, 14.02], [-2.582, 2.343, 15.176], [-4.121, 6.706, 15.183], [1.256, 4.534, 16.563], [-1.803, 5.06, 16.523], [-0.275, 2.339, 16.535], [-4.886, 3.972, 16.584], [-4.128, 6.688, 17.838], [-2.572, 2.383, 17.848], [-3.376, 4.531, 19.214], [-0.259, 0.742, 19.269], [-1.816, 6.693, 19.086], [-0.238, 3.97, 19.14]]}}], "notes_on_the_results": {"notes": ["the search could add or remove atoms at the chemical potentials given, as if from a reservoir, and the interface energy includes what that gained; had the two crystals been their only source, with pure elements left over, the same cells would give 2.07 J/m², or less if those elements reacted in turn"]}, "run_times": ["structure search with the learned potential PET-MAD (109 atoms): 727 s on 16 vCPUs (AMD EPYC).", "r²SCAN relaxation in our DFT code (109 atoms): 90 s on 16 vCPUs (AMD EPYC).", "r²SCAN single point in our DFT code (109 atoms): 179 s on 16 vCPUs (AMD EPYC)."]}